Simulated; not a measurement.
{"formula": "YAg3S3", "space_group": "R-3", "property": "refractive index and optical absorption", "method": {"name": "r²SCAN by independent particles, moved to HSE06's gap, without excitons, local fields, phonons or spin–orbit coupling", "program": "dft", "known_error": "In our tests on 54 crystals with direct gaps over 1.2 eV, it missed the refractive index measured below the gap by 3% on average, while Abbe numbers were about a quarter too high, and absorption near the edge was often only half the measured."}, "notes": ["The onsets share the error of HSE06's gap. In our tests on 80 compounds of Cu or Ag, HSE06 missed the measured gap by 0.35 eV on average, and was usually too narrow.", "The remaining notes are on the crystal's structure and ground state.", "r²SCAN puts Cu's and Ag's filled d levels too high, so such a compound's gap is typically 0.6 to 1.1 eV too narrow, and can close."], "caution": "The crystal's structure or ground state is in some doubt; see the notes after the results.", "values": {"refractive_index_at_long_wavelengths": 2.66, "electronic_permittivity": 7.05, "refractive_index_at_589_nm": 2.97, "refractive_index_at_589_nm_by_polarisation": {"across c": 2.96, "along c": 3.0}, "birefringence_at_long_wavelengths": 0.062, "birefringence_at_589_nm": 0.039, "abbe_number": null, "onset_of_direct_absorption_at_1_per_μm_eV": 2.29, "onset_above_band_gap_eV": 0.04, "onset_of_direct_absorption_at_10_per_μm_eV": 2.75, "direct_absorption_at_589_nm_per_μm": 0, "efficiency_of_an_ideal_solar_cell_0.5_μm_thick_by_direct_absorption_percent": 16.0}, "structure": {"cell": {"a": 7.231, "c": 19.926}, "sites": [["Ag", "18f", 0.0065, 0.2448, 0.1162], ["Y", "6c", 0, 0, 0.3368], ["S", "18f", 0.0065, 0.388, 0.9207]], "relaxed_in": "r²SCAN", "starting_structure": "a calculated one from the Alexandria database"}, "ground_state": {"method": "r²SCAN", "program": "dft", "energy_above_hull_meV_per_atom": 31, "magnetic_order": "none"}, "notes_on_the_results": {"notes": ["Every transition is moved up by 0.54 eV, which makes the least direct gap 2.25 eV, as in HSE06. That is also its band gap.", "The transition across r²SCAN's least direct gap, at Γ, is allowed: its Kane energy 2|p|²/m is 2.13 eV, as a mean over polarisations (0.00 across c and 6.4 along c).", "Some polarisation reaches 1 per μm at 2.25 eV, and at 2.66 eV all of them do, a spread of 0.41 eV. By axis, it is first reached at 2.66 eV across c and 2.25 eV along c.", "Up to 9 eV, the mean ε₂, smoothed, has peaks of 8.8 at 4.5 eV and 7.7 at 6.4 eV.", "The mean index rises by 0.3866 from 656 to 486 nm, for an Abbe number of 5.1, which doesn't count, since the crystal absorbs at or near those wavelengths.", "Sunlight (AM1.5G) offers 9.8 mA/cm² above the band gap of 2.25 eV, of which a film 500 nm thick on a mirror, with no reflection at its front, absorbs 9.0. With only the radiative loss of a perfect absorber with that gap, a film's efficiency would be 16.0%.", "The remaining notes are on the crystal's structure and ground state.", "The crystal's relaxation moved far from the starting structure."]}, "run_times": {"this_property": ["HSE06 single point with band energies (14 atoms, 50 k-points, bands at 4 k-points): 46 s on 16 vCPUs (AMD EPYC).", "r²SCAN single point with independent-particle optics, 2 runs (14 atoms, 4×4×4 k-mesh): 16 s (1 k-point for the optics, 34 empty bands) and 22 min (67 empty bands) on 4 vCPUs (AMD EPYC).", "Together these used 1.7 vCPU-hours."]}}